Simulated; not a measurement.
{"formula": "HfTaSn", "space_group": "I4/mmm", "property": "surface energy and work function", "of": {"face": "(1 1 0)", "termination": "half a plane of Ta, with HfSn at 1.43 Å beneath it as cut"}, "method": {"name": "r²SCAN on a slab", "program": "dft", "known_error": "In our r²SCAN tests, work functions were 0.2 eV too low on average and up to 0.7 (37 faces of 16 crystals), and five elements' mean surface energies within 21% of measurement; compounds' are untested."}, "notes": ["The surface stress is rough: in our test on one face of a metal, it went from 0.8 to 1.9 N/m with the mesh and the thickness.", "The cut leaves half of one plane on each side, and a face that ends in a whole plane can have very different values.", "The slab is bare and stoichiometric. A learned potential (PET-OMat) chose its cut and starting positions, from which r²SCAN relaxed it. A reconstruction may have been missed, and no other thickness was tried.", "The values leave out spin–orbit coupling."], "caution": "Some of these results are doubtful; see the notes after them.", "values": {"surface_energy_J_per_m2": 1.75, "work_function_eV": 3.92, "tensile_surface_stress_averaged_over_directions_N_per_m": 3.1, "outer_atoms_move_out_from_slab_middle_A": {"Ta": -0.65}}, "structure": {"cell": {"a": 4.055, "c": 15.171}, "sites": [["Hf", "4e", 0, 0, 0.1679], ["Ta", "4c", 0, 0.5, 0], ["Sn", "4e", 0, 0, 0.3604]], "relaxed_in": "r²SCAN", "starting_structure": "a calculated one from the Alexandria database", "slab": {"atoms": 30, "thickness_A": 14.3, "surface_cell": {"a": 5.73, "b": 8.11, "gamma": 110.7}}}, "ground_state": {"method": "r²SCAN", "program": "dft", "energy_above_hull_meV_per_atom": 11, "magnetic_order": "none"}, "notes_on_the_results": {"notes": ["Relaxing forms new Ta–Ta bonds of 2.67 Å in place of severed ones.", "It moves Ta atoms by up to 1.5 Å, so the values are of a face that has rearranged, and may no longer end as it was cut.", "The cut breaks 9.2 Hf–Sn (2.90 Å), 9.2 Hf–Ta (3.26 Å), 9.2 Ta–Sn (2.93 Å), 9.2 Ta–Ta (2.87 Å) and 4.6 Hf–Hf (3.80 Å) bonds per nm², for the two new faces together.", "Another cut of this face gives 1.8 J/m², as the mean of its two sides."]}, "run_times": {"this_property": ["The learned potential PET-OMat, first guess at the structure, which DFT may not use (6 atoms): 9 s on 4 vCPUs (AMD EPYC).", "The learned potential PET-OMat, screening and relaxations of candidate slabs, 3 runs (at most 112 atoms): from 42 s (1 face) to 3.0 min (12 faces) on 16 vCPUs, summing to 4.5 min.", "r²SCAN relaxation in a fixed cell, 6 runs (cell with vacuum): from 12 s (12 atoms, 81 k-points, 5 steps) to 3.8 min (48 atoms, 25 k-points, 6 steps) on 16 vCPUs, summing to 13 min.", "r²SCAN single point, 4 runs: from 53 s (12 atoms, 196 k-points, cell with vacuum) to 2.4 min (6 atoms, 1,666 k-points) on 4 vCPUs (Intel Xeon), summing to 6.7 min.", "r²SCAN single point, 6 runs: from 99 s (12 atoms, 833 k-points) to 5.3 min (48 atoms, 49 k-points, cell with vacuum) on 16 vCPUs (Intel Xeon), summing to 18 min.", "Together these used 10 vCPU-hours.", "These runs were for 6 cuts of its faces together."]}}